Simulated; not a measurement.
{"formula": "Mg4B6O12Se", "space_group": "I-43m", "property": "band gap under pressure", "method": {"name": "r²SCAN, from cells of slightly less and more volume with the shape and atoms relaxed, at 0 K", "program": "dft", "known_error": "In our tests of r²SCAN on nine mostly stiff crystals without moments, the gap's dE/d ln V was on average 1.0 eV from the measured one and its dE/dP 7 meV per GPa, though a soft crystal's error per GPa can be many times that."}, "notes": ["The remaining notes are on the crystal's structure and ground state.", "The gap in r²SCAN is typically 20 to 30% too narrow, by our tests."], "structure": {"cell": {"a": 7.729}, "sites": [["Mg", "8c", 0.1868, 0.1868, 0.1868], ["B", "12d", 0.25, 0.5, 0], ["O", "24g", 0.1461, 0.1461, 0.4339], ["Se", "2a", 0, 0, 0]], "relaxed_in": "r²SCAN", "starting_structure": "a guess, made by putting other elements into another crystal's structure, and relaxing or resizing it with learned potentials"}, "values": {"gap_slope_with_pressure_meV_per_GPa": 47.8, "gap_slope_with_log_volume_eV": -8.33, "least_direct_gap_slope_with_log_volume_eV": -8.33, "hydrostatic_bulk_modulus_GPa": 174}, "ground_state": {"method": "r²SCAN", "program": "dft", "energy_above_hull_meV_per_atom": 0, "band_gap_eV": 6.08, "magnetic_order": "none"}, "notes_on_the_results": {"notes": ["With 2% less and more volume (steps of 0.02 in ln V), and the shape and atoms relaxed, the pressure changes by +3.62 and −3.35 GPa, which is a bulk modulus of 174 GPa.", "The r²SCAN gap changes by +166 meV when squeezed and by −167 meV when stretched, so dE/d ln V is −8.33 eV and dE/dP is 47.8 meV per GPa.", "The gap stays direct, so the least direct gap has nearly the same slope."]}, "run_times": {"this_property": ["r²SCAN relaxation in a fixed cell, 3 runs (23 atoms, 6×6×6 k-mesh): from 13 s (2 steps) to 20 s (4 steps) on 16 vCPUs (AMD EPYC), summing to 48 s.", "r²SCAN single point with band energies, 3 runs (23 atoms, bands at 22 k-points): from 17 s (4×4×4 k-mesh) to 17 s (32 k-points) on 4 vCPUs (AMD EPYC), summing to 51 s.", "Together these used 16 vCPU-minutes."]}}